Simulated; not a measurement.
{"formula": "Fe5Ir", "space_group": "P4/mmm", "property": "magnetocrystalline anisotropy and orbital moments", "method": {"name": "r²SCAN with spin–orbit coupling, in the projected form, by second variation, summed by tetrahedra", "program": "dft", "known_error": "On 20 ferromagnetic metals in our tests, given their measured structures and orders, it had the measured easy direction for 16 and the anisotropy constant within a factor of two for 10, but another order can reverse its sign. r²SCAN has no unique form for spins that can tilt. On 60 random magnets with small cells, in the DFT code but with smearing, older PAW data and coarser k-meshes, the spin–orbit part in its multicollinear form, which we trust less, differed from the projected form's by a median of 21%, and had the other sign for 6. In the projected form, second variation came within 10% of self-consistent runs for 56 of the 58 of those that had both."}, "notes": ["With so heavy an element, second variation can be a third off a self-consistent result.", "The anisotropy is for 0 K, and includes the dipolar energy. We haven't tested the orbital moments against measurements.", "An element's sites are numbered as they come in the structure.", "The remaining notes are on the crystal's structure and ground state.", "r²SCAN puts the magnetic metals Cr, Fe and Co too low in energy beside many of their compounds, so one that has been made can seem unstable, most of all where that element is among its competing phases.", "The magnetic orders were compared without spin–orbit coupling, which is strong on Ir, and can change which is lowest.", "r²SCAN can give a metal moments that are too large, or that the real one lacks, and can choose the wrong order."], "caution": "Some of these results are doubtful; see the notes after them.", "structure": {"cell": {"a": 2.912, "c": 8.742}, "sites": [["Fe", "1a", 0, 0, 0], ["Fe", "2g", 0, 0, 0.3225], ["Fe", "2h", 0.5, 0.5, 0.1606], ["Ir", "1d", 0.5, 0.5, 0.5]], "relaxed_in": "r²SCAN", "starting_structure": "a calculated one from the Alexandria database"}, "values": {"anisotropy_constant_MJ_per_m3": 0.089, "anisotropy_energy_meV_per_magnetic_atom": 0.0082, "easy_axis": "c", "direction_is_clear_of_the_k_point_error": false, "spin_magnetisation_T": 2.33, "orbital_moments_μB": {"spins along c": {"Fe1": 0.051, "Fe2": 0.079, "Fe3": 0.051, "Ir": 0.097}, "spins along [110]": {"Fe1": 0.057, "Fe2": 0.079, "Fe3": 0.055, "Ir": 0.093}}}, "ground_state": {"method": "r²SCAN", "program": "dft", "energy_above_hull_meV_per_atom": 22, "magnetic_order": "ferromagnetic"}, "notes_on_the_results": {"notes": ["Spin–orbit coupling is added to the collinear state by second variation. In r²SCAN the spin moments within atomic spheres are Fe1 2.85, Fe2 3.09, Fe3 2.82, Ir 0.80 μB. The magnetic atoms are taken to be those of Fe1, Fe2 and Fe3.", "The easy axis comes out as c. Spins at right angles to it, along [110], cost 0.0082 meV per magnetic atom more, so K = 0.089 MJ/m³, to within about 0.079 from the k-points and how they are summed. Within the plane, [110] is easier than a by 0.0120 meV per magnetic atom. K is too near its error, so which direction is easier isn't settled.", "In meV per magnetic atom, the energy along [110] less that along c is made of +0.0323 from spin–orbit coupling in second variation with smearing, −0.0138 from removing the smearing and −0.0102 from the dipolar fields between the atoms (without a sample's shape). Half the change in each element's spin–orbit energy is Fe −0.0046, Ir −0.0264. That splits what two elements cause together equally between them, and would add up to the first part if second order were exact. Here the shares add up to −0.0311, which is far from it, so they are at best a rough guide to which element causes the anisotropy.", "Orbital moments are means over a site's atoms, projected on orthogonalised (Löwdin) atomic orbitals, in second variation, and positive where parallel to the atom's spin.", "The anisotropy field 2|K|/M would be 0.096 T and the hardness 0.14, but no field, magnetic hardness or energy product is given as a value, since K's sign isn't settled.", "The dipolar part is summed over the spin density of the run without spin–orbit coupling. It leaves out each atom's field on itself, taking an atom to be all the points that lie nearest to it. With touching spheres as the atoms, it would be −0.0100 meV per magnetic atom, in place of −0.0102.", "In its projected form, r²SCAN sees the spin density only along the direction that is being tested, so a tilt of the spins away from that direction has no exchange field.", "By the DFT code's own check, second variation's spin–orbit part may be off even in sign, through terms of higher order in the coupling or too coarse a k-mesh.", "The finest k-mesh has 13,122 points. The directions' energies are summed on it by tetrahedra, which have no smearing but converge more slowly with the k-mesh. The density, the spin and orbital moments and the elements' shares have a Gaussian smearing of 0.1 eV. The PAW data and the cutoff, of 627 eV, are the defaults of the DFT code.", "The remaining notes are on the crystal's structure and ground state.", "Another structure of this formula, one from Alexandria in space group Cmmm, lies 20 meV per atom below the crystal."]}, "run_times": {"this_property": ["r²SCAN single point (6 atoms, 486 k-points, spin-polarised): 33 s on 4 vCPUs (Intel Xeon).", "NumPy and SciPy, dipolar sum over the spin density: 6 s on 4 vCPUs (Intel Xeon).", "r²SCAN single point with force-theorem magnetic anisotropy, continued from the converged state, 2 runs (6 atoms, 486 k-points, spin-polarised): 5.2 min (3,888-point k-mesh for the non-self-consistent bands) and 11 min (13,122-point k-mesh for the non-self-consistent bands) on 4 vCPUs (Intel Xeon).", "Together these used 66 vCPU-minutes."]}}